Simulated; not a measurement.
{"formula": "La2CuPdO6", "space_group": "R-3", "property": "magnetic moments under pressure", "method": {"name": "r²SCAN, from cells of slightly less and more volume with the shape and atoms relaxed, at 0 K", "program": "dft", "known_error": "In our tests of r²SCAN on three strongly magnetic metals, the net moment's fall with pressure was within 12% of the measured one in two of them, but three times too small in YFe₂, and in 29 crystals whose d ln m/d ln V was 1 or more, another meta-GGA found no magnetic order in half, and typically differed by a factor of two in the rest."}, "notes": ["The remaining notes are on the crystal's structure and ground state.", "r²SCAN binds monovalent Cu in oxides too weakly against divalent Cu and the metal, by about 0.1 eV for each Cu atom in our test against measurement. So it makes Cu₂O unstable against CuO and Cu, though the real one is stable.", "Without a U, r²SCAN can turn an insulating oxide or halide with moments into a metal.", "r²SCAN can give a metal moments that are too large, or that the real one lacks, and can choose the wrong order."], "caution": "Some of these results are doubtful; see the notes after them.", "values": {"log_moment_slope_with_log_volume": 0.28, "hydrostatic_bulk_modulus_GPa": 174}, "structure": {"cell": {"a": 5.647, "c": 13.242}, "sites": [["La", "6c", 0, 0, 0.2494], ["Cu", "3a", 0, 0, 0], ["Pd", "3b", 0, 0, 0.5], ["O", "18f", 0.0019, 0.4266, 0.7497]], "relaxed_in": "r²SCAN", "starting_structure": "a calculated one from the Alexandria database"}, "ground_state": {"method": "r²SCAN", "program": "dft", "energy_above_hull_meV_per_atom": 7, "magnetic_order": "ferromagnetic"}, "notes_on_the_results": {"notes": ["With 2% less and more volume (steps of 0.02 in ln V), and the shape and atoms relaxed, in the same magnetic order, the pressure changes by +3.65 and −3.32 GPa, which is a bulk modulus of 174 GPa. Each 1% of volume changes a by 0.30% and c by 0.40%.", "The integral of the spin density's size, which is 0.13 μB per atom, changes by −0.57% when squeezed and by +0.56% when stretched, so d ln m/d ln V is 0.28. The net moment doesn't change.", "Its elastic constants didn't settle whether the structure is mechanically stable, and these results are for it with its symmetry kept.", "The remaining notes are on the crystal's structure and ground state.", "The crystal lies 7 meV per atom above another structure of this formula, one from Alexandria in space group P2_1/c.", "The Cu ions lie on a symmetry axis and, by a rough count from the net moment, may have their d level partly filled. Uniform strains that split it led to no clearly lower state, but no run started from a Jahn–Teller distortion that alternates from ion to ion. So r²SCAN could have missed a gap that needs such a distortion, or an order of the orbitals or charges."]}, "run_times": {"this_property": ["r²SCAN relaxation in a fixed cell, 5 runs (10 atoms, 9×9×9 k-mesh, spin-polarised): from 20 s (1 step) to 51 s (4 steps) on 16 vCPUs (Intel Xeon), summing to 2.9 min."]}}